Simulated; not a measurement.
{"series": "Crystals of Fe2 with 6 ligands bound by 1 C, 1 ligand bound by 2 S to 2 metal atoms", "what_changes": "the ligands, or the crystal's form", "about": "These values are gathered from the members' own records, and the series may have further members that aren't given here. A pair of members is compared in the methods that have both. The methods disagree on it if two put it in opposite orders, each by more than any stated margin, and it's otherwise too close to tell if one is within that margin. Signs are counted likewise. A percentage is null where the mean size is within the margin. Agreement between methods doesn't show that they're right.", "quantities": [{"quantity": "the static energy of sublimation, in kJ/mol", "methods_and_checks": ["Plane-wave PAW DFT in VASP 6.6.1, at 520 eV, without spin–orbit coupling. rev-vdW-DF2 relaxed the crystal, with its cell and in its starting symmetry unless a mode at Γ proved clearly unstable, and the free molecule. r²SCAN-D4, r²SCAN+rVV10 and, in all but the dearest crystals, PBE0-D4 are single points on those structures. The compound is taken to stay this crystal and to evaporate whole: melting, other crystal forms, the loss of a ligand and decomposition weren't calculated, so a value doesn't show that it can be sublimed. In a check against measurements, rev-vdW-DF2 met our marks for enthalpies and temperatures, but missed our mark for changes between like compounds. They're mostly halides, carbonyls, cyclopentadienyls and β-diketonates, with no amide or alkoxide. Some vibrations, single points and gases' shapes were redone after its first scores. On 69 measured crystals the enthalpy's mean error was 13% in rev-vdW-DF2, 13% in r²SCAN-D4, 19% in r²SCAN+rVV10 and 11% in PBE0-D4, with biases of +8%, +3%, +17% and +3%. Part of that is the measurements', as two of one compound differ by 13% on average, in the 39 that have several. In rev-vdW-DF2 the change between 92 like pairs was off by 14 kJ/mol (81% of its mean size), with the right sign in 40 of the 53 changes of 10 kJ/mol or more. On 29, the kelvins at which a measured pressure is reached were off by 8%, 12%, 8% and 12%, in that order of methods, and the pressures by a mean 1.0, 1.6, 1.0 and 1.7 powers of ten. For the 16 metal-organics, hypothetical packings included, log10 of the calculated pressure over the measured one averaged +1.2, +1.9, +0.1 and +2.4, and 9 M(acac)3's entropies of sublimation were 12 to 20% too high, which r²SCAN+rVV10's high enthalpies offset. Hypothetical packings were off by 24% in 25 enthalpies and 15% in 6 temperatures, in rev-vdW-DF2. The worst temperature, ZrBr4's, was off by -44%."], "members": [{"member": "Fe2(CO)6(S2) in P-1, COD 4077981", "rev-vdW-DF2": 86.9, "r²SCAN-D4": 87.0, "r²SCAN+rVV10": 97.5, "PBE0-D4": 88.6}, {"member": "Fe2(COS2)(CO)6 (COS2 is O=C([S-])[S-]) in Pnma, COD 4031480", "rev-vdW-DF2": 94.0, "r²SCAN-D4": 95.5, "r²SCAN+rVV10": 107.2, "PBE0-D4": 95.2}, {"member": "Fe2(C4H8S2)(CO)6 (C4H8S2 is CCC([S-])C[S-]) in P-1, COD 7227428", "rev-vdW-DF2": 102.1, "r²SCAN-D4": 97.0, "r²SCAN+rVV10": 110.6, "PBE0-D4": 97.2}], "agreement": {"margin": 2.0, "all methods": {"on_each_member's_sign": {"agree": 3, "disagree": 0}, "on_each_pair's_order": {"agree": 2, "disagree": 0, "too_close_to_tell": 1}}, "r²SCAN-D4 against rev-vdW-DF2": {"on_each_member's_sign": {"agree": 3, "disagree": 0}, "on_each_pair's_order": {"agree": 2, "disagree": 0, "too_close_to_tell": 1}, "mean_difference": -1.17, "mean_absolute_difference_as_percent_of_the_mean_size": 2.4, "mean_absolute_difference_in_changes_between_members_as_percent_of_their_mean_size": 43.4}, "r²SCAN+rVV10 against rev-vdW-DF2": {"on_each_member's_sign": {"agree": 3, "disagree": 0}, "on_each_pair's_order": {"agree": 3, "disagree": 0}, "mean_difference": 10.8, "mean_absolute_difference_as_percent_of_the_mean_size": 11.4, "mean_absolute_difference_in_changes_between_members_as_percent_of_their_mean_size": 30.9}, "PBE0-D4 against rev-vdW-DF2": {"on_each_member's_sign": {"agree": 3, "disagree": 0}, "on_each_pair's_order": {"agree": 2, "disagree": 0, "too_close_to_tell": 1}, "mean_difference": -0.667, "mean_absolute_difference_as_percent_of_the_mean_size": 2.8, "mean_absolute_difference_in_changes_between_members_as_percent_of_their_mean_size": 43.4}}}, {"quantity": "the temperature at which the crystal's vapour pressure is 133 Pa, in K", "methods_and_checks": ["Plane-wave PAW DFT in VASP 6.6.1, at 520 eV, without spin–orbit coupling. rev-vdW-DF2 relaxed the crystal, with its cell and in its starting symmetry unless a mode at Γ proved clearly unstable, and the free molecule. r²SCAN-D4, r²SCAN+rVV10 and, in all but the dearest crystals, PBE0-D4 are single points on those structures. The compound is taken to stay this crystal and to evaporate whole: melting, other crystal forms, the loss of a ligand and decomposition weren't calculated, so a value doesn't show that it can be sublimed. Every method shares rev-vdW-DF2's harmonic vibrations. The crystal has no thermal expansion or disorder, which overstates the entropy of sublimation and the pressure. The gas is ideal, with one conformer and any mirror image. Above its melting point the real pressure is the liquid's, which is lower. In a check against measurements, rev-vdW-DF2 met our marks for enthalpies and temperatures, but missed our mark for changes between like compounds. They're mostly halides, carbonyls, cyclopentadienyls and β-diketonates, with no amide or alkoxide. Some vibrations, single points and gases' shapes were redone after its first scores. On 69 measured crystals the enthalpy's mean error was 13% in rev-vdW-DF2, 13% in r²SCAN-D4, 19% in r²SCAN+rVV10 and 11% in PBE0-D4, with biases of +8%, +3%, +17% and +3%. Part of that is the measurements', as two of one compound differ by 13% on average, in the 39 that have several. In rev-vdW-DF2 the change between 92 like pairs was off by 14 kJ/mol (81% of its mean size), with the right sign in 40 of the 53 changes of 10 kJ/mol or more. On 29, the kelvins at which a measured pressure is reached were off by 8%, 12%, 8% and 12%, in that order of methods, and the pressures by a mean 1.0, 1.6, 1.0 and 1.7 powers of ten. For the 16 metal-organics, hypothetical packings included, log10 of the calculated pressure over the measured one averaged +1.2, +1.9, +0.1 and +2.4, and 9 M(acac)3's entropies of sublimation were 12 to 20% too high, which r²SCAN+rVV10's high enthalpies offset. Hypothetical packings were off by 24% in 25 enthalpies and 15% in 6 temperatures, in rev-vdW-DF2. The worst temperature, ZrBr4's, was off by -44%."], "members": [{"member": "Fe2(CO)6(S2) in P-1, COD 4077981", "rev-vdW-DF2": 305.0, "r²SCAN-D4": 305.0, "r²SCAN+rVV10": 345.0, "PBE0-D4": 311.0}, {"member": "Fe2(COS2)(CO)6 (COS2 is O=C([S-])[S-]) in Pnma, COD 4031480", "rev-vdW-DF2": 315.0, "r²SCAN-D4": 320.0, "r²SCAN+rVV10": 362.0, "PBE0-D4": 319.0}], "agreement": {"margin": 5.0, "all methods": {"on_each_member's_sign": {"agree": 2, "disagree": 0}, "on_each_pair's_order": {"agree": 1, "disagree": 0}}, "r²SCAN-D4 against rev-vdW-DF2": {"on_each_member's_sign": {"agree": 2, "disagree": 0}, "on_each_pair's_order": {"agree": 1, "disagree": 0}, "mean_difference": 2.5, "mean_absolute_difference_as_percent_of_the_mean_size": 0.8, "mean_absolute_difference_in_changes_between_members_as_percent_of_their_mean_size": 50.0}, "r²SCAN+rVV10 against rev-vdW-DF2": {"on_each_member's_sign": {"agree": 2, "disagree": 0}, "on_each_pair's_order": {"agree": 1, "disagree": 0}, "mean_difference": 43.5, "mean_absolute_difference_as_percent_of_the_mean_size": 14.0, "mean_absolute_difference_in_changes_between_members_as_percent_of_their_mean_size": 70.0}, "PBE0-D4 against rev-vdW-DF2": {"on_each_member's_sign": {"agree": 2, "disagree": 0}, "on_each_pair's_order": {"agree": 1, "disagree": 0}, "mean_difference": 5.0, "mean_absolute_difference_as_percent_of_the_mean_size": 1.6, "mean_absolute_difference_in_changes_between_members_as_percent_of_their_mean_size": 20.0}}}]}